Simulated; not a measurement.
{"material": "amorphous Cu₅₁Si₂₆Nb₂₃", "family": "amorphous metals", "design": {"base": "Cu", "second": "Nb", "second_percent": 23, "third": "Si", "third_percent": 26, "fourth": null, "fourth_percent": 0}, "nominal_atomic_percent": {"Cu": 51.0, "Nb": 23.0, "Si": 26.0}, "method": "One cell of this glass, which learned potentials quenched from the melt and DFT then relaxed. One cell's values scatter about the glass's. So fast a quench leaves more disorder than a real glass has, and the composition may really crystallise or unmix. VASP then calculated the cells in r²SCAN at one k-point, without spin. A cell counts as relaxed if no force is over 0.15 eV/Å. For the moduli, our DFT code relaxed the atoms of this cell further, to a tolerance of 0.01 eV/Å, in r²SCAN at one k-point, at VASP's volume and with spin treated as in VASP. No atom moved by more than 0.05 Å. Our DFT code then relaxed the atoms again under each of six strains, at ±1%. A cell gives no moduli if an atom then moves by over 0.15 Å. One k-point is coarse for a metal, so a finer mesh could move the moduli either way. The moduli are Voigt's averages, an upper bound. Neighbours are counted within the mean of their solid-angle shells, and their means are over the atoms. The mean bond length averages each kind of bond's median. The formation energy is from the elements' crystals and molecules, whose runs had their own cutoff and k-meshes, with no correction.", "check_against_measurements": {"summary": "Against measurements on amorphous metals, this method's mean error, and its root-mean-square error in a change, were: density 3% high and 9% (31 cases); Young's modulus 9% low and 17% (58 cases, and 2 with no value). Over amorphous materials of all sorts, they were 1% high and 2% for 50 bond lengths, and 1% high and 13% for 53 coordination numbers. No formation energy or thermal conductivity was compared. Magnetisations were compared almost only for alloys rich in Fe, Co and Ni. The spins start parallel, so a dilute alloy can keep a moment here and really be no ferromagnet, as Co₄₅Y₅₅ did, with 0.12 T. Moduli for which DFT relaxed the atoms under strain, as here, weren't compared with measurements. In those that were, a learned potential proposed how the atoms shift, which relaxes them less fully, and so gives stiffer values. So this record's method is probably further below measured moduli, on average, than that comparison shows.", "properties": {"density": {"bar": "missed, with an error in a change of 9%, against a bar of 5.5% and 80% for predicting no change", "least_change_taken_as_resolved": "10%"}, "Young's modulus": {"bar": "unchecked", "least_change_taken_as_resolved": "22%"}}}, "atoms_in_the_cell": {"Cu": 51, "Nb": 23, "Si": 26}, "density_g_per_cm3": 7.491, "youngs_modulus_gpa": 103.575, "mean_coordination": 11.94, "mean_bond_length_angstrom": 2.667, "formation_energy_ev_per_atom": -0.138, "bulk_modulus_gpa": 162.012, "shear_modulus_gpa": 37.165, "failures": [], "structure_from_the_learned_potential": {"cubic_cell_side_angstrom": 11.084, "positions_angstrom": {"Cu": [[4.624, 4.814, 5.265], [10.502, 5.035, 8.184], [10.044, 1.499, 0.019], [0.357, 3.518, 0.851], [7.601, 7.636, 9.56], [3.117, 2.952, 4.414], [7.141, 3.822, 10.111], [5.94, 6.016, 10.423], [9.654, 10.707, 9.454], [0.597, 9.545, 8.391], [1.019, 9.393, 5.81], [8.155, 6.453, 0.704], [7.842, 6.831, 3.138], [10.306, 1.141, 4.256], [7.691, 9.35, 5.811], [1.485, 6.254, 8.742], [0.41, 6.449, 6.454], [1.485, 4.233, 7.038], [2.037, 4.808, 2.306], [9.611, 2.458, 2.378], [1.099, 3.683, 9.615], [4.321, 4.261, 2.438], [0.418, 0.992, 9.001], [4.645, 1.963, 1.566], [0.354, 7.685, 4.258], [1.673, 5.172, 4.674], [7.819, 9.478, 3.437], [4.735, 7.311, 5.867], [6.612, 4.577, 1.49], [3.895, 6.103, 0.748], [1.781, 0.527, 4.17], [1.148, 2.156, 5.791], [3.235, 2.415, 10.644], [9.92, 8.369, 6.302], [7.278, 4.511, 5.455], [3.224, 5.885, 7.056], [7.063, 6.961, 5.498], [3.781, 6.548, 3.507], [2.374, 2.327, 2.068], [8.195, 4.156, 3.289], [6.222, 0.047, 4.671], [5.926, 6.984, 1.652], [0.401, 0.885, 2.081], [8.708, 6.111, 6.971], [3.541, 4.571, 9.322], [2.453, 2.179, 8.226], [8.195, 2.065, 5.257], [9.701, 3.504, 9.877], [6.144, 8.349, 7.802], [10.269, 7.558, 8.647], [5.755, 8.302, 3.825]], "Nb": [[2.926, 10.615, 1.357], [0.482, 9.796, 0.17], [5.953, 2.626, 3.755], [3.33, 9.394, 4.158], [10.142, 3.93, 5.401], [2.799, 10.9, 9.476], [7.224, 1.894, 0.855], [8.236, 3.33, 7.609], [10.006, 0.295, 6.721], [7.233, 0.414, 7.355], [5.81, 10.601, 2.027], [10.599, 6.227, 10.894], [5.37, 2.126, 8.909], [9.149, 10.668, 1.509], [9.891, 8.153, 2.197], [3.192, 8.875, 7.558], [7.169, 10.382, 10.11], [4.037, 0.886, 6.281], [6.042, 5.147, 7.823], [1.627, 7.439, 1.927], [10.505, 5.459, 2.616], [2.333, 8.091, 10.417], [5.009, 8.802, 10.551]], "Si": [[3.849, 3.561, 7.075], [6.034, 5.482, 3.626], [9.328, 8.667, 10.735], [2.386, 7.335, 5.402], [8.926, 4.152, 0.917], [1.873, 5.402, 11.082], [5.019, 3.81, 0.026], [8.449, 5.518, 9.261], [10.828, 2.748, 7.663], [1.315, 1.346, 0.029], [0.668, 3.108, 3.495], [1.645, 0.141, 7.026], [4.073, 8.352, 1.869], [4.317, 6.87, 8.891], [5.285, 9.61, 6.043], [4.049, 0.823, 3.6], [8.14, 1.634, 9.501], [8.56, 9.218, 7.987], [7.401, 8.709, 1.154], [5.103, 10.522, 8.454], [9.453, 6.463, 4.779], [0.836, 9.765, 2.906], [9.886, 9.911, 4.44], [4.932, 0.427, 10.875], [6.036, 2.67, 6.357], [7.87, 0.957, 3.243]]}}, "structure_relaxed_by_dft": {"cubic_cell_side_angstrom": 11.063, "positions_angstrom": {"Cu": [[4.587, 4.766, 5.265], [10.462, 5.05, 8.163], [10.037, 1.548, 0.028], [0.352, 3.532, 0.884], [7.635, 7.653, 9.504], [3.088, 2.963, 4.34], [7.141, 3.807, 10.12], [5.952, 6.016, 10.377], [9.69, 10.739, 9.531], [0.544, 9.567, 8.345], [1.01, 9.459, 5.702], [8.095, 6.424, 0.684], [7.845, 6.737, 3.09], [10.339, 1.258, 4.319], [7.695, 9.351, 5.846], [1.495, 6.091, 8.756], [0.452, 6.515, 6.505], [1.474, 4.226, 7.061], [2.059, 4.804, 2.342], [9.59, 2.399, 2.344], [1.087, 3.561, 9.633], [4.336, 4.265, 2.389], [0.455, 1.015, 8.996], [4.645, 1.967, 1.582], [0.413, 7.617, 4.235], [1.61, 5.166, 4.696], [7.82, 9.425, 3.473], [4.775, 7.23, 5.811], [6.641, 4.489, 1.52], [3.854, 6.097, 0.668], [1.786, 0.547, 4.18], [1.193, 2.189, 5.812], [3.293, 2.288, 10.626], [9.922, 8.421, 6.276], [7.257, 4.582, 5.438], [3.232, 5.882, 7.057], [7.115, 7.018, 5.423], [3.773, 6.52, 3.498], [2.352, 2.297, 2.042], [8.222, 4.086, 3.321], [6.141, 10.994, 4.601], [5.88, 6.899, 1.643], [0.377, 0.811, 2.097], [8.68, 6.182, 6.975], [3.491, 4.461, 9.3], [2.515, 2.135, 8.253], [8.17, 2.151, 5.212], [9.666, 3.562, 9.885], [6.07, 8.21, 7.802], [10.304, 7.565, 8.638], [5.74, 8.278, 3.769]], "Nb": [[2.903, 10.603, 1.347], [0.503, 9.765, 0.211], [5.929, 2.598, 3.77], [3.35, 9.396, 4.175], [10.119, 3.961, 5.452], [2.781, 10.809, 9.472], [7.23, 1.804, 0.829], [8.223, 3.367, 7.575], [9.929, 0.385, 6.746], [7.135, 0.459, 7.249], [5.82, 10.563, 1.99], [10.548, 6.297, 10.901], [5.392, 2.142, 8.868], [9.021, 10.684, 1.478], [9.87, 8.113, 2.19], [3.155, 8.826, 7.519], [7.141, 10.372, 10.056], [4.044, 0.883, 6.231], [5.993, 5.148, 7.85], [1.678, 7.47, 1.85], [10.509, 5.445, 2.667], [2.235, 8.013, 10.287], [4.979, 8.774, 10.521]], "Si": [[3.811, 3.543, 7.06], [5.999, 5.483, 3.638], [9.31, 8.703, 10.713], [2.428, 7.317, 5.369], [8.956, 4.183, 0.969], [1.818, 5.351, 0.016], [5.011, 3.815, 0.021], [8.411, 5.521, 9.222], [10.804, 2.754, 7.679], [1.303, 1.347, 0.052], [0.662, 3.115, 3.49], [1.66, 0.141, 7.038], [4.12, 8.364, 1.891], [4.189, 6.808, 8.972], [5.268, 9.546, 6.064], [4.036, 0.806, 3.574], [8.155, 1.622, 9.422], [8.611, 9.332, 8.009], [7.375, 8.652, 1.156], [5.083, 10.483, 8.413], [9.475, 6.51, 4.782], [0.873, 9.707, 2.955], [9.894, 9.987, 4.393], [4.928, 0.433, 10.844], [6.003, 2.749, 6.365], [7.824, 0.939, 3.281]]}}, "run_times": ["tight r²SCAN relaxation in our DFT code, 6 runs (100 atoms): 21 to 50 s each on 16 vCPUs (AMD EPYC, Intel Xeon).", "r²SCAN relaxations in our DFT code at a strain of each sign, 23 runs (100 atoms): 47 to 138 s each on 16 vCPUs (AMD EPYC, Intel Xeon)."]}